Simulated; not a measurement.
{"formula": "La6SnP2Te3", "space_group": "C2/m", "property": "Bader charges", "method": {"name": "r²SCAN+rVV10, with Bader's analysis of the density", "program": "our DFT code", "known_error": "In our tests on over 100 crystals, our DFT code's and VASP's mean charges of an element differed by 0.01 e in the median, and by about 0.3 e at most, in perchlorates, where our DFT code's match a calculation with all the electrons."}, "notes": ["Sites are numbered by element in the order of the structure's list, and are given only where an element's atoms differ by 0.05 e or more.", "A Bader charge is not an oxidation state: in a salt it's usually smaller, and in an alloy it also counts how the atoms share the space.", "Our own script averages the atoms' charges, and gives any maximum of the density on a bond between two like atoms of a non-metal or metalloid to those atoms.", "Electrons between the atoms, as in an electride, count as an atom's unless the density has a maximum there.", "The values leave out spin–orbit coupling."], "structure": {"cell": {"a": 19.666, "b": 4.45, "c": 9.065, "beta": 104.6}, "sites": [["La", "4i", 0.1663, 0, 0.106], ["La", "4i", 0.1742, 0, 0.5657], ["La", "4i", 0.4909, 0, 0.7506], ["Sn", "2a", 0, 0, 0], ["P", "4i", 0.3307, 0, 0.6631], ["Te", "2c", 0, 0, 0.5], ["Te", "4i", 0.3356, 0, 0.1688]], "relaxed_in": "r²SCAN+rVV10", "starting_structure": "a calculated one from the Alexandria database"}, "values": {"mean_charges_e": {"La": 1.58, "Sn": -1.75, "P": -1.86, "Te": -1.34}, "charges_of_unlike_sites_e": {"La1": 1.6, "La2": 1.62, "La3": 1.53}, "mean_basin_volumes_Å3": {"La": 24.0, "Sn": 42.2, "P": 34.4, "Te": 42.9}}, "ground_state": {"method": "r²SCAN+rVV10", "program": "our DFT code", "energy_above_hull_meV_per_atom": 21, "magnetic_order": "none"}, "run_times": {"this_property": ["Our DFT code, r²SCAN+rVV10 single point with Bader charges (12 atoms, 270 k-points): 27 s on 16 vCPUs (AMD EPYC)."]}}